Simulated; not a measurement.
{"film": "amorphous In–Ga oxide (In:Ga = 1:1)", "defect": "one added H", "series": "Added H atoms in amorphous In–Ga oxide (In:Ga = 1:1), from site to site", "method": "Plane-wave PAW DFT in our DFT code, at the one k-point (¼, ¼, ¼) and at the film's own fixed lattice. r²SCAN found the structures, with the middle of a smooth cutoff at 330 eV in the searches and then at 540 eV. HSE06, DD-PBE0 and HISS are single points at those structures, at 510 eV. DD-PBE0 has 1/ε∞ = 0.275 of exact exchange, by the film's calculated ε∞, and HISS is a double range-separated hybrid. An even number of electrons was relaxed without spin, and then tested for a lower magnetic state in r²SCAN, but in the hybrids only at saddles with a narrow gap. \"HSE06, relaxed\" is no single point, but has each structure converged again in HSE06. At each charge DFT relaxed starting structures about the site, and for a full shell that stayed there a learned potential proposed more. The lowest form at the site was taken, which needn't be the lowest in the cell. Where hops were searched, it then settled, step by step, into any lower minimum that it reaches with its electrons kept, either over less than 0.2 eV or, if that minimum is no hop away, by a way no higher than its lowest hop. Values are for the settled form unless they say otherwise. H was searched throughout one sphere, of radius 3.5 Å about an O, so its forms lie at different places. At +1 it's a hydroxyl. At −1 it was searched as H⁻ on metal, and separately as a hydroxyl beside two electrons that metals trap within 4.2 Å of the H, and a level takes the lower of those in each method unless it says otherwise. That second search mostly began by drawing two metals together as the O between them made way. It had no learned potential, hops or settling, so how fast its form arises is unknown, and charge 0 wasn't started from it. A formation energy has the Fermi level at the conduction edge, counts O from ½O₂ and H from ½H₂ at rest, and has Kumagai and Oba's correction for a charge's images. A level (q/q′) is the Fermi level at which those charges tie. Levels are counted from the same method's conduction edge in the perfect cell, with its atoms at rest, so a negative one is in the gap and a positive one in the band. That edge is at Γ, from a 2×2×2 mesh. Electrons that spread over more than a quarter of the atoms are the band's, and give no value. Atoms' shares and charges, lengths and harmonic wavenumbers are r²SCAN's. A free energy adds the ideal gas and three modes for each atom that comes or goes, and no other change in the film's vibrations or edges. To see whether the glass itself had relaxed, each full shell's form was undone, with any missing O put back in the best of up to 25 holes. A form one hop away wasn't, and may include such a gain. It's the end of one of the lowest few hops, and others may end lower. In, Ga and Zn count as bonded to O within 2.65, 2.35 and 2.5 Å, and to H within 2.45, 2.2 and 2.25. A bond to O is broken or made if it passes that by 0.15 Å on both sides. Coordinates are in Å from the O, the vacant site, the H or the middle of two H.", "film's_making": "The film is modelled by 8 cubic, periodic and stoichiometric cells of 180 atoms, with no surface and no hydrogen of their own. A learned potential cooled each from a melt, at 10 K/ps from 1,900 to 700 K, at no pressure. r²SCAN relaxed the cells to zero pressure, though a cube keeps a shear stress of about 1 GPa, and aged them: it put a vacancy (neutral, and +2) or a proton at each O, or a hydride beside each metal atom, relaxed, undid that and relaxed again, and kept any form that was over 0.04 eV lower with no O–O or metal–metal bond. A wider search can still find lower ones. A sputtered or ALD film isn't made so, and its structure may differ.", "known_errors": "At 34 sites r²SCAN's search was repeated with twice the effort and another seed. Of their 60 forms, 49 kept their energy within 0.05 eV. Seven came out lower, by up to 0.4 eV (about 30% of r²SCAN's gap), and four higher, by up to 0.75. Forms in five compositions were relaxed again in cells eight times as large, in r²SCAN at the lower cutoff and with no new search. Some bare vacancies then gave their electrons to the band, and fell by 0.4 to 1.5 eV (30% of r²SCAN's gap or more), so the small cell can hold forms that a film wouldn't. They were all three neutral ones whose filled level lay within 0.3 eV of the conduction edge, three of 13 from there to 0.7, and seven of nine at +1 within 0.6, but none of 13 deeper forms. With electrons kept at the defect, 39 levels moved by 0.05 eV (root mean square; 4% of that gap), and 81 formation energies by 0.06, but 20 others, in which more than five atoms move over 0.5 Å, by 0.18 (15%). At the same structures, 16 r²SCAN levels differed in VASP by 0.04 eV, and 40 formation energies by 0.07 (root mean squares; 3 and 5% of the gap). From each method's conduction edge, 29 levels lay on average 0.57 eV higher in r²SCAN than in the RPA with G₀W₀'s edge, and 0.40 higher in HSE06 (19 and 14% of G₀W₀'s gap). DD-PBE0's and HISS's differed from the RPA's by 2 and 5% of it (root mean squares), though their gaps are 17% wider. Those tests were made before the hydroxyl was searched at −1. With about twice the starts its energy stayed within 0.05 eV at 17 of 24 sites, fell at six, by up to 0.3 eV (about 25% of r²SCAN's gap), and rose at one, by 0.4. A site then also starts from the whole cell's other minima, which lowered about one in eight, by a median of 0.3 eV and up to 1.2. Others may be missed by as much. In cells eight times as large, 20 forms with two electrons trapped beside one H were relaxed again too. Five of the nine whose filled level lay over r²SCAN's conduction edge or within 0.3 eV of it gave them to the band, but none of 11 deeper ones. With their electrons kept, their levels moved by 0.05 eV (root mean square; 3% of r²SCAN's gap). With the hydroxyl, 13 r²SCAN levels differed in VASP by 0.02 eV (2% of the gap), and 11 lay on average 0.57 eV over the RPA's, HSE06's 0.36 over, DD-PBE0's 0.04 under and HISS's 0.06 over (19, 12, 1 and 2% of G₀W₀'s gap). The correction for images puts its whole charge at the H, which by a model of two point charges lowers its level by about 0.02 eV.", "lab_check": "We found no measured thermodynamic level or formation energy of this defect in an amorphous film, so those and their trends with composition are unchecked. r²SCAN and HSE06 make H a shallow donor in crystalline ZnO, In₂O₃ and β-Ga₂O₃, as H or muonium is observed to be, while DD-PBE0 and HISS put its (+1/−1) level 0.3 eV under β-Ga₂O₃'s conduction edge. In dense amorphous InGaZnO₄ each method makes the lowest H⁺ stabler than the lowest H⁻ up to the conduction edge, in all eight cells, and in HSE06 no neutral atom was stable at any of 58 sites, as measured carriers and muons imply. A hydroxyl beside two trapped electrons, which was searched after that check, is stabler than the cell's lowest H⁺ at the edge in one of them in DD-PBE0 and HISS, and in none in r²SCAN or HSE06. With no bar set, H⁻'s filled level there (at the 50 or so sites where it stood out from the valence band) was on average 27% shallower in HSE06 than a measured state that grows with H but may be OH's, and 3 to 6% deeper in HISS and DD-PBE0. Five of hydrogen's harmonic wavenumbers in crystalline ZnO and In₂O₃ were 5.3% from measured ones in r²SCAN (root mean square, with the stretches' anharmonicity taken out), which just misses our bar of 5%. HSE06's gap of amorphous InGaZnO₄ is 21% under measured ones, and DD-PBE0's and HISS's are 8 to 9% over.", "cell": {"atoms": "In36 Ga36 O108", "side_Å": 13.31, "film's_density_g/cm³": 6.02}, "site": "cell 4, site 108, an O that was chosen at random, apart from its cell's others", "cell's_gap_eV": {"r²SCAN": 1.42, "HSE06": 2.5, "DD-PBE0": 3.45, "HISS": 3.5, "HSE06, relaxed": 2.54}, "calculated_static_permittivity_in_the_correction": 12.9, "charges": [{"charge": "+1", "starting_structures": "59, of which 3 went to another place or bonding", "hydrogen_is": "a hydroxyl", "hydrogen": [{"nearest_O_Å": 0.969, "next_O_Å": 2.47, "between_those_O_Å": 3.2, "nearest_O's_metals": "Ga at 1.92 Å (5 O), In at 2.21 Å (6 O), In at 2.52 Å (6 O)", "Bader_charge_e": 0.6}], "from_the_chosen_site_Å": 2.59, "film's_change": {"furthest_move": "In by 0.22 Å"}, "atoms_within_3.5_Å_xyz": "H 0.00 0.00 0.00; O 0.70 -0.48 -0.46; Ga 1.64 -1.66 0.73; O -0.65 2.38 0.03; O -1.74 -1.83 -0.49; In -0.35 -1.55 -2.08; O -1.33 0.68 -2.25; Ga -2.08 1.75 -0.92; O 1.44 -0.84 2.35; In 2.10 1.06 1.82; O 2.12 2.14 -0.02; In 2.72 0.64 -1.46; O 0.25 -2.93 1.35; O -3.19 0.69 0.04; Ga 0.62 3.04 -1.09; O 3.27 -0.36 0.31; O 1.77 -0.58 -2.88; O 0.32 1.87 2.87", "H's_wavenumbers_cm⁻¹": [3699, 919, 621], "formation_energy_eV": {"r²SCAN": -0.7, "HSE06": -0.48, "DD-PBE0": -0.09, "HISS": -0.09, "HSE06, relaxed": -0.45}, "of_which_the_images'_correction_in_r²SCAN_eV": 0.12, "to_add_for_a_free_energy_eV": {"for its H, against 0.05 bar of H₂": {"100 °C": 0.44}}}, {"charge": "0", "searched_without": "any start from the hydroxyl beside trapped electrons, which with one electron may be a form too, and the lowest", "starting_structures": "2, of which 1 trapped their charge elsewhere in the film and 1 gave electrons to the conduction band", "no_form": "r²SCAN found none here, and the hybrids weren't tried."}, {"charge": "−1", "searched_as": "H⁻ on metal", "starting_structures": "45, of which 12 went to another place or bonding and 11 gave electrons to the conduction band", "hydrogen_is": "H on metal", "hydrogen": [{"nearest_O_Å": 2.481, "its_metals": "Ga at 1.70 Å (5 O), In at 2.00 Å (5 O)", "Bader_charge_e": -0.49}], "from_the_chosen_site_Å": 2.97, "film's_change": {"furthest_move": "O by 1.58 Å", "move_over_0.5_Å": "2 O", "bonds_broken": "1 In–O", "bonds_made": "1 In–O"}, "atoms_within_3.5_Å_xyz": "H 0.00 0.00 0.00; Ga -0.41 1.60 -0.39; In 0.13 -1.72 1.00; O -2.09 0.88 -1.00; O 1.63 1.94 -0.26; O 2.00 -0.96 1.34; Ga 2.43 0.76 0.90; O -0.90 2.15 1.42; O 0.08 1.34 -2.63; O 0.45 -2.79 -0.86; O 2.49 -0.61 -1.56; O -1.00 -0.68 2.78; O -1.86 -2.26 0.81; In -3.12 -0.94 -0.36; In -1.53 0.00 -2.93; Ga 1.72 -2.21 -2.01", "H's_wavenumbers_cm⁻¹": [1570, 831, 690], "highest_filled_Kohn–Sham_level_with_over_8%_on_H,_where_near_or_over_the_valence_edge_eV": {"r²SCAN": -1.48, "HSE06": -2.3, "DD-PBE0": -3.15, "HISS": -3.1, "HSE06, relaxed": -2.34}, "formation_energy_eV": {"r²SCAN": 1.5, "HSE06": 1.36, "DD-PBE0": 0.95, "HISS": 0.98, "HSE06, relaxed": 1.32}, "of_which_the_images'_correction_in_r²SCAN_eV": 0.12, "to_add_for_a_free_energy_eV": {"for its H, against 0.05 bar of H₂": {"100 °C": 0.31}}}, {"charge": "−1", "searched_as": "a hydroxyl beside two trapped electrons", "starting_structures": "95, of which 39 gave electrons to the conduction band, 3 went to another place or bonding and 2 trapped their charge elsewhere in the film. The structure given was relaxed from a minimum of another search in this cell", "hydrogen_is": "a hydroxyl", "hydrogen": [{"nearest_O_Å": 0.977, "next_O_Å": 1.91, "between_those_O_Å": 2.86, "nearest_O's_metals": "Ga at 1.92 Å (5 O), In at 2.29 Å (5 O), In at 2.31 Å (6 O)", "Bader_charge_e": 0.61}], "trapped_electrons": {"of_the_highest_filled_level": "In with 3 O has 27% (and gains 0.65 e), In with 5 O has 16% (and gains 0.35 e)", "closest_of_those_metals": "In–In at 2.72 Å, against 3.23 in the perfect film"}, "from_the_chosen_site_Å": 3.43, "film's_change": {"furthest_move": "O by 1.81 Å", "move_over_0.5_Å": "2 O and 2 In", "bonds_broken": "1 In–O", "bonds_made": "1 In–O and 2 Ga–O"}, "atoms_within_3.5_Å_xyz": "H 0.00 0.00 0.00; O 0.40 -0.62 -0.64; O -0.43 1.61 0.94; Ga 0.40 0.71 2.35; Ga -0.39 -2.35 -0.84; In -0.40 0.43 -2.54; O 2.04 0.14 1.78; O -2.01 1.20 -1.50; In 2.50 -1.30 -0.05; O -0.35 -0.93 2.68; Ga -2.34 1.53 0.97; O 0.74 2.10 -2.01; O -1.63 -1.38 -2.15; O -3.04 -0.16 0.75; In 0.68 3.10 -0.17; O 1.14 -3.08 0.22; O -1.66 -2.88 0.35", "H's_wavenumbers_cm⁻¹": [3493, 869, 803], "trapped_electrons'_Kohn–Sham_level_eV": {"r²SCAN": -0.37, "HSE06": -0.95, "DD-PBE0": -1.78, "HISS": -1.46, "HSE06, relaxed": -1.01}, "formation_energy_eV": {"r²SCAN": 0.35, "HSE06": 0.3, "DD-PBE0": -0.06, "HISS": 0.2, "HSE06, relaxed": 0.25}, "of_which_the_images'_correction_in_r²SCAN_eV": 0.07, "to_add_for_a_free_energy_eV": {"for its H, against 0.05 bar of H₂": {"100 °C": 0.44}}, "relaxed_at_+1,_in_r²SCAN_at_the_lower_cutoff": {"over_the_form_given_at_+1_eV": 1.46, "film's_furthest_atom_from_its_first_place_Å": 1.39}}], "level_(+1/−1)_from_the_conduction_edge_eV": {"r²SCAN": 0.53, "HSE06": 0.39, "DD-PBE0": 0.01, "HISS": 0.14, "HSE06, relaxed": 0.35}, "that_level_with_each_form_at_−1_eV": {"searched as H⁻ on metal": {"r²SCAN": 1.1, "HSE06": 0.92, "DD-PBE0": 0.52, "HISS": 0.53, "HSE06, relaxed": 0.88}, "searched as a hydroxyl beside two trapped electrons": {"r²SCAN": 0.53, "HSE06": 0.39, "DD-PBE0": 0.01, "HISS": 0.14, "HSE06, relaxed": 0.35}}, "stable_charge_at_the_conduction_edge,_before_any_hop": {"r²SCAN": "+1", "HSE06": "+1", "DD-PBE0": "+1", "HISS": "+1", "HSE06, relaxed": "+1"}, "those_methods_agree_on_it": true, "notes": ["In the second form at −1, the film doesn't go back once the defect is undone, but in r²SCAN stays 0.99 eV over where it began."], "note_on_the_runs": "A run of rough relaxations has up to four, with the time of all and the steps of the longest.", "run_times": ["rough r²SCAN relaxations of a search, in our DFT code, 31 runs (180 to 181 atoms): 71 to 658 s each on 8 vCPUs (AMD EPYC).", "relaxations with a learned potential, and not DFT, 2 runs (181 atoms): 8 s each on one shared H100.", "r²SCAN relaxation and single point, in our DFT code, 4 runs (180 to 181 atoms): 293 to 487 s each on 8 vCPUs (AMD EPYC, AMD EPYC 9755).", "single points in HSE06, DD-PBE0, HISS, with the search for lower states, in our DFT code, 3 runs (180 to 181 atoms): 39 to 52 s each on one H200.", "HSE06 relaxation and single point, in our DFT code, 3 runs (180 to 181 atoms): 21 to 31 s each on one H200.", "r²SCAN force constants by finite differences, in our DFT code, 3 runs (181 atoms): 254 to 871 s each on 8 vCPUs (AMD EPYC, AMD EPYC 9755).", "the molecule H₂ in each method, in our DFT code (2 atoms): 149 s on 8 vCPUs (AMD EPYC).", "rough r²SCAN relaxations of a search, in our DFT code, 27 runs (180 to 181 atoms): 136 to 2,697 s each on 4 vCPUs (AMD EPYC, AMD EPYC 9755, Intel Xeon).", "single points in HSE06, DD-PBE0, HISS, with the search for lower states, in our DFT code (181 atoms): 44 s on one H100.", "HSE06 relaxation and single point, in our DFT code (181 atoms): 24 s on one H100.", "rough r²SCAN relaxations of a search, in our DFT code (180 atoms): 12 s on one H200.", "r²SCAN relaxation and single point, in our DFT code (180 atoms): 20 s on one H200.", "single points in r²SCAN, HSE06, DD-PBE0, HISS, with the search for lower states, in our DFT code (180 atoms): 140 s on one H200.", "single points in HSE06, with the search for lower states, in our DFT code (180 atoms): 45 s on one H200."]}